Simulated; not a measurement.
{"formula": "HfMnAl2", "space_group": "P4/mmm", "property": "optical response and colour of a metal", "method": {"name": "r²SCAN", "program": "dft", "known_error": "In our tests on 21 metals, its reflectance near 633 nm missed the measured one by 4 percentage points in the median, but by 19 to 28 in copper, TiN and AuAl₂, and in an earlier test by 38 in VN."}, "notes": ["The spectrum is that of independent particles, without local fields or spin–orbit coupling. The free electrons' damping isn't calculated, but taken as 0.1 eV. The transitions between bands are smeared by 0.1 eV, and their lifetimes, which would smooth peaks and dips, are left out.", "A reflectance is a flat surface's at normal incidence, and the colour is that of its mirror reflection in daylight. They and ε are means over polarisations. The film is free-standing and has that mean ε, and the sunlight is AM1.5G. The sphere is far smaller than the wavelength, and a value for a range is a mean over photon energy.", "These are the figures of the magnetic order that is given, and can change much with that order. The plasma energy and colour can be far off if the moments are false. Its magnetic order, with its orbitals, has less symmetry than the structure, and so adds to any difference between polarisations. Domains, or warmth, would average that part out.", "The lowest plasmon is taken as the first energy at which ε₁ rises through zero with an ε₂ under 2, or under 5 if that zero is sharp. The strongest peak of energy loss can lie far higher. Over 8 eV ε₁ often grazes zero, so the plasmon can be many eV wide, and another zero could have counted. Its energy hasn't been tested against measurement.", "The remaining notes are on the crystal's structure and ground state.", "r²SCAN can give a metal moments that are too large, or that the real one lacks, and can choose the wrong order."], "caution": "The crystal's structure or ground state is in some doubt; see the notes after the results.", "values": {"unscreened_plasma_energy_of_free_electrons_eV": 3.43, "polarisation_of_plasmon_and_onset": "across c", "lowest_plasmon_eV": 16.67, "interband_onset_eV": null, "reflectance_percent": {"450 nm": 47, "550 nm": 51, "633 nm": 55, "650 nm": 55}, "permittivity_at_633_nm": {"ε1": -1.4, "ε2": 19}, "interband_ε2": {"0.5 eV": 64, "0.75 eV": 58, "1 eV": 43, "1.25 eV": 31, "1.5 eV": 24, "2 eV": 19, "3 eV": 14, "5 eV": 9.5}, "plasmonic_quality_−ε1/ε2_at_633_nm": 0.07, "colour_CIELAB": {"L*": 77, "a*": 0, "b*": 4, "C*": 4}, "sunlight_absorbed_by_an_opaque_piece_percent": 42, "daylight_through_a_10_nm_film_percent": 26, "width_of_hyperbolic_range_eV": null, "absorption_of_a_small_sphere_in_water_um2_per_um3": {"400 to 700 nm": 16, "700 to 1350 nm": 5.2}, "mean_interband_ε2_from_800_to_2500_nm": 43}, "structure": {"cell": {"a": 4.078, "c": 4.002}, "sites": [["Hf", "1a", 0, 0, 0], ["Mn", "1c", 0.5, 0.5, 0], ["Al", "2e", 0, 0.5, 0.5]], "relaxed_in": "r²SCAN", "starting_structure": "a calculated one from the Alexandria database"}, "ground_state": {"method": "r²SCAN", "program": "dft", "energy_above_hull_meV_per_atom": 83, "magnetic_order": "antiferromagnetic"}, "notes_on_the_results": {"notes": ["The free electrons' plasma energy is 3.43 eV (3.5 across c and 3.3 along c). The plasmon is given for light polarised across c, where the crystal conducts best. That polarisation's ε₁ first rises through zero at 0.61 eV, but with an ε₂ of 68 that is too damped to count as a plasmon. The lowest zero that is sharp, or has little loss, is the plasmon at 16.67 eV.", "Up to 8 eV, the mean ε₂ of the transitions between bands has a local peak of 63 at 0.5 eV. For light polarised across c, the ε₂ of the transitions between bands is already over 1 at 0.3 eV, the lowest energy that is looked at, so no onset is given. A clear window, in which it stays under 1 just above the plasmon, is looked for only where the plasmon lies under 5 eV.", "At 633 nm, by axis, ε is −1.3 + 18i across c and −1.5 + 23i along c. Depending on the polarisation, the reflectance runs from 50 to 58%, a contrast of 8 points.", "The absorption of a small sphere of it in water has no strong, clear peak between 0.5 and 5 eV, but rises to 52 μm² per μm³ by 5 eV. The sphere's plasmon needs ε₁ near −3.5 and a small ε₂.", "From 1.52 eV to 3.14 eV, ε₁ is negative for one polarisation and positive for another, and that is the widest of several such stretches. But to count as hyperbolic it has to be larger in size than ε₂ in both, and no such range is 0.05 eV wide. Within that stretch it comes nearest at 2.11 eV, where ε is 0.30 + 16i across c and −2.1 + 20i along c.", "The order of its spins splits polarisations that the structure makes alike, so its contrast between polarisations and any hyperbolic range may owe something to that order, and aren't given as values.", "The remaining notes are on the crystal's structure and ground state.", "In its magnetic order, a distortion strains the crystal by up to 0.3%, which is averaged out in the structure that is given."]}, "run_times": {"this_property": ["r²SCAN single point with independent-particle optics (8 atoms, 1,728 k-points, 109 bands, k·p interpolation between the k-points, spin-polarised): 2.9 min on 16 vCPUs (Intel Xeon)."]}}